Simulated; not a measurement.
{"material": "amorphous Sn₇₄Si₁₀Al₉W₇ oxide", "nominal_atomic_percent": {"Al": 2.98, "O": 66.94, "Si": 3.31, "Sn": 24.46, "W": 2.31}, "how_its_cells_were_made": "The learned potential PET-MAD-S 1.6 cooled 6 melts of about 99 atoms (starting temperature 3200 to 3700 K) at 70 to 82 K/ps, with its pressure corrected to DFT's, to 45% of their starting temperature, and then to 300 K in a few ps. VASP, in r²SCAN+rVV10 without spin, then relaxed each glass's atoms and volume at 0 K. Springs kept the hot anions from pairing. So fast a quench leaves more disorder than a real glass has, and the composition may really crystallise or unmix.", "cells": 6, "density": {"method": "The volume that VASP's r²SCAN+rVV10 gave after the learned potential's quench.", "known_error": "It was 4% from the measured density (root mean square) in 45 oxide glasses and dense films.", "g_per_cm3": 5.82}, "thermal_conductivity": {"method": "Calculated by the harmonic theory of Allen and Feldman, in r²SCAN+rVV10 without spin, by our plane-wave PAW DFT code. That relaxed each cell's atoms again at its volume, to 0.003 eV/Å, and found its force constants by perturbation theory, at 500 eV and Γ. They were interpolated to 4×4×4 wavevectors, with the long-ranged forces of the Born charges. A mode's diffusivity sums its couplings to the others by the heat flux, and we gave that sum's delta function a Gaussian's standard deviation of 1.2 meV, which is four spacings of the lower half of the modes. The modes have Bose–Einstein statistics, and the structure is frozen at every temperature. Anharmonicity, the long free paths of sound waves, any electrons' heat and a film's interfaces are left out.", "known_error": "It usually reads low, and it failed its check on films. For about 55 bulk oxide glasses at room temperature, it gave a median 0.8 of the measured value, and 0.65 to 1.1 for eight in ten. About a quarter of those were measured as diffusivities, which we multiplied by our own heat capacities. For 19 oxide and nitride films the median was 0.8 too, but that range was 0.5 to 1.6, and it predicted the changes between one laboratory's films no better than assuming none. In–Zn and In–Ga–Zn oxides read 0.45 to 0.75, and no oxide of Hf or Zr could be checked. Other temperatures are nearly unchecked, and the cold values can be much lower still, as Si₃N₄'s was at 100 K.", "numerical_tests": "In tests on three to fourteen oxide cells each, other k-points, a higher cutoff or HSE06 moved the value at 300 K by under 2%. Twice the atoms moved Al₂O₃'s by 2%, and SiO₂'s by −1 ± 8%. VASP's force constants, with our own sum, agreed within 3% in two cells.", "at_300_k_w_per_m_k": 0.68, "its_standard_error_over_the_cells": 0.01, "by_cell_at_300_k_w_per_m_k": {"1": 0.721, "2": 0.641, "3": 0.7, "4": 0.695, "5": 0.651, "6": 0.671}, "thermal_diffusivity_at_300_k_mm2_per_s": 0.296, "by_temperature_w_per_m_k": {"100 K": 0.376, "150 K": 0.497, "200 K": 0.58, "250 K": 0.638, "300 K": 0.68, "400 K": 0.732, "500 K": 0.761, "600 K": 0.779}}, "minimum_thermal_conductivity": {"method": "Cahill and Pohl's formula, for comparison, with the speeds of sound from Voigt's averages of VASP's r²SCAN+rVV10 elastic constants. For those a learned potential proposed how the ions follow a strain.", "known_error": "For about 75 oxides and nitrides, the value at 300 K was a median 1.0 times the measured one, and 0.7 to 1.6 for eight in ten. Such cells' Young's moduli average about a fifth under the measured ones, so the speeds are probably a tenth low.", "longitudinal_and_transverse_speeds_km_per_s": [5.02, 2.69], "at_300_k_w_per_m_k": 0.93, "at_high_temperature_w_per_m_k": 1.0}, "thermodynamics": {"method": "Our harmonic sums over the same r²SCAN+rVV10 modes of our DFT code, at constant volume.", "known_error": "They weren't checked against measurements. They leave out anharmonicity, expansion, the glass transition and the configurational entropy.", "heat_capacity_j_per_g_k": {"100 K": 0.162, "150 K": 0.243, "200 K": 0.307, "250 K": 0.357, "300 K": 0.395, "400 K": 0.445, "500 K": 0.475, "600 K": 0.494}, "vibrational_entropy_at_300_k_j_per_k_and_mole_of_atoms": 18.8, "zero_point_energy_mev_per_atom": 74.6}, "vibrations": {"method": "Our sums over the same harmonic r²SCAN+rVV10 modes and Allen–Feldman diffusivities of our DFT code, with the cells pooled. A participation ratio is 1 where all atoms share a mode's energy equally.", "known_error": "They weren't checked against measurements. In four cells of various glasses, VASP's wavenumbers agreed within about 5 cm⁻¹ (root mean square). So small a cell describes the lowest band poorly, and overstates a localised mode's participation ratio.", "columns": ["per cent of the modes", "their mean diffusivity in mm²/s", "per cent of the conductivity at 300 K", "their mean participation ratio at Γ", "per cent of the infrared intensity at Γ, by the Born charges of every cell"], "by_wavenumber_per_cm": {"0 to 100": [8.5, 0.578, 22.7, 0.25, 0.9], "100 to 200": [18.3, 0.391, 32.1, 0.34, 5.3], "200 to 300": [16.0, 0.276, 18.4, 0.37, 10.3], "300 to 400": [12.1, 0.192, 8.7, 0.3, 12.0], "400 to 500": [12.1, 0.181, 7.0, 0.26, 14.8], "500 to 600": [10.7, 0.195, 5.7, 0.23, 16.5], "600 to 700": [7.7, 0.184, 3.1, 0.17, 13.3], "700 to 800": [6.6, 0.136, 1.6, 0.11, 9.3], "800 to 900": [3.6, 0.091, 0.5, 0.07, 6.7], "900 to 1000": [2.5, 0.073, 0.2, 0.05, 6.0], "1000 to 1100": [1.4, 0.045, 0.0, 0.04, 3.7], "1100 to 1200": [0.3, 0.024, 0.0, 0.02, 1.0], "1200 to 1300": [0.1, 0.019, 0.0, 0.02, 0.3]}}, "dielectric_response": {"method": "Perturbation theory in r²SCAN+rVV10 by our DFT code, on a shifted 2×2×2 mesh, with the ions' part from the harmonic modes at Γ. One soft mode can dominate that part in a cell, so these are medians over every cell.", "known_error": "These weren't themselves checked against measurements. In 356 oxide cells both constants were a median 2% above those of a method in VASP, whose static constant erred by about 25% against measured oxides. That one was 1.6 to 1.8 times too high for five of nine films with much La or Zr, and only 0.4 to 0.6 of the four highest measured constants, those of Nb₂O₅, SrTa₂O₆, LaLuO₃ and a bismuth borate.", "electronic_dielectric_constant": 3.85, "static_dielectric_constant": 12.7, "mean_born_charges_e": {"Al": 2.96, "O": -1.98, "Si": 3.44, "Sn": 4.11, "W": 5.4}}, "run_times": ["r²SCAN+rVV10 relaxation, perturbation theory with a field and Allen–Feldman sums in our DFT code, 6 runs (97 to 102 atoms): 515 to 650 s each on 16 vCPUs (AMD EPYC)."]}